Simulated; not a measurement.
{"formula": "SrPdPt2O6", "space_group": "Cmmm", "property": "electronic permittivity and Born charges", "method": {"name": "HSE06 perturbation theory, with the ions held, on the structure from r²SCAN", "program": "dft", "known_error": "In our tests of HSE06 on 19 crystals without moments, the electronic permittivity was typically 2% from the measured one, and at worst 35% too low."}, "notes": ["The indices and the reflectance, at normal incidence, hold well below the gap and above the vibrations, and the polarisability is by Clausius and Mossotti's relation. A single permittivity is a mean over directions, and the single index and the reflectance follow from the mean electronic permittivity. The principal indices are listed lowest first, and the birefringence is their spread.", "Tensors have x along a and y in the plane of a and b, and a Born tensor is that of the atom at its site's listed position, with a row for each direction of the field. An element's sites are numbered in the structure's order.", "The structure's stability wasn't tested in HSE06.", "The values leave out spin–orbit coupling."], "caution": "Some of these results are doubtful; see the notes after them.", "structure": {"cell": {"a": 7.347, "b": 10.41, "c": 3.219}, "sites": [["Sr", "2a", 0, 0, 0], ["Pd", "2b", 0.5, 0, 0], ["Pt", "4f", 0.25, 0.25, 0.5], ["O", "4j", 0, 0.1731, 0.5], ["O", "8p", 0.202, 0.3676, 0]], "relaxed_in": "r²SCAN", "starting_structure": "a guess, made by putting other elements into another crystal's structure, and relaxing or resizing it with learned potentials"}, "values": {"electronic_permittivity": 6.94, "refractive_index": 2.63, "principal_refractive_indices": [2.521, 2.68, 2.697], "birefringence": 0.176, "reflectance_below_the_gap": 0.202, "electronic_polarisability_Å3_per_formula_unit": 19.5, "electronic_permittivity_tensor": [[7.18, 0, 0], [0, 6.36, 0], [0, 0, 7.28]], "born_charges_e": [{"site": "Sr", "mean": 2.64, "tensor": [[2.26, 0, 0], [0, 3.47, 0], [0, 0, 2.21]]}, {"site": "Pd", "mean": 1.58, "tensor": [[2.45, 0, 0], [0, 3.09, 0], [0, 0, -0.78]]}, {"site": "Pt", "mean": 3.21, "tensor": [[2.99, 1.24, 0], [0.87, 1.48, 0], [0, 0, 5.15]]}, {"site": "O1", "mean": -1.94, "tensor": [[-3.55, 0, 0], [0, -1.24, 0], [0, 0, -1.04]]}, {"site": "O2", "mean": -1.69, "tensor": [[-0.9, 0.67, 0], [0.62, -1.76, 0], [0, 0, -2.41]]}]}, "ground_state": {"method": "r²SCAN", "program": "dft", "energy_above_hull_meV_per_atom": 1, "magnetic_order": "none"}, "notes_on_the_results": {"notes": ["Where the gap without exact exchange is narrow or closed, as it is here, HSE06's electronic permittivity can be far off.", "The remaining notes are on the crystal's structure and ground state.", "In r²SCAN, a gap as narrow as this crystal's is often half the real one, or less."]}, "run_times": {"this_property": ["HSE06 single point (10 atoms, 72 k-points): 12 s on 16 vCPUs (AMD EPYC).", "HSE06 DFPT permittivity and Born charges with their ground state (10 atoms, 72 k-points, further k-points of its own for the field's response): 68 s on 16 vCPUs (AMD EPYC).", "Together these used 21 vCPU-minutes."]}}